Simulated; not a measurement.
{"formula": "CuMgF5", "space_group": "P2_1/c", "property": "Bader charges", "method": {"name": "r²SCAN, with Bader's analysis of the density", "program": "our DFT code", "known_error": "In our tests on over 100 crystals, our DFT code's and VASP's mean charges of an element differed by 0.01 e in the median, and by about 0.3 e at most, in perchlorates, where our DFT code's match a calculation with all the electrons."}, "notes": ["Sites are numbered by element in the order of the structure's list, and are given only where an element's atoms differ by 0.05 e or more.", "A Bader charge is not an oxidation state: in a salt it's usually smaller, and in an alloy it also counts how the atoms share the space.", "Our own script averages the atoms' charges, and gives any maximum of the density on a bond between two like atoms of a non-metal or metalloid to those atoms.", "The remaining notes are on the crystal's structure and ground state.", "r²SCAN can choose the wrong magnetic order, or give one to a crystal that really has none."], "caution": "The crystal's structure or ground state is in some doubt; see the notes after the results.", "structure": {"cell": {"a": 4.993, "b": 9.486, "c": 7.134, "beta": 109.5}, "sites": [["Cu", "4e", 0.102, 0.2436, 0.3875], ["Mg", "4e", 0.4746, 0.0127, 0.7571], ["F", "4e", 0.1272, 0.5913, 0.2164], ["F", "4e", 0.138, 0.1871, 0.648], ["F", "4e", 0.2133, 0.6423, 0.653], ["F", "4e", 0.3527, 0.1057, -0.0057], ["F", "4e", 0.4105, 0.1172, 0.4259]], "relaxed_in": "r²SCAN", "starting_structure": "a calculated one from the Materials Project"}, "values": {"mean_charges_e": {"Cu": 1.8, "Mg": 1.81, "F": -0.72}, "charges_of_unlike_sites_e": {"F1": -0.72, "F2": -0.66, "F3": -0.74, "F4": -0.75, "F5": -0.75}, "mean_basin_volumes_Å3": {"Cu": 6.9, "Mg": 4.8, "F": 13.6}}, "ground_state": {"method": "r²SCAN", "program": "our DFT code", "energy_above_hull_meV_per_atom": 61, "magnetic_order": "antiferromagnetic"}, "notes_on_the_results": {"notes": ["The remaining notes are on the crystal's structure and ground state.", "Without a U, the gap in r²SCAN of a compound with moments on an open d shell can be several times too narrow."]}, "run_times": {"this_property": ["Our DFT code, r²SCAN single point with Bader charges (28 atoms, 120 k-points, spin-polarised): 81 s on 16 vCPUs (AMD EPYC)."]}}